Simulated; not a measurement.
{"formula": "HfZr5In2", "space_group": "Pbam", "property": "Bader charges", "method": {"name": "r²SCAN, with Bader's analysis of the density", "program": "our DFT code", "known_error": "In our tests on over 100 crystals, our DFT code's and VASP's mean charges of an element differed by 0.01 e in the median, and by about 0.3 e at most, in perchlorates, where our DFT code's match a calculation with all the electrons."}, "notes": ["A Bader charge is not an oxidation state: in a salt it's usually smaller, and in an alloy it also counts how the atoms share the space.", "Our own script averages the atoms' charges, and gives any maximum of the density on a bond between two like atoms of a non-metal or metalloid to those atoms.", "Electrons between the atoms, as in an electride, count as an atom's unless the density has a maximum there.", "The values leave out spin–orbit coupling."], "structure": {"cell": {"a": 6.301, "b": 12.606, "c": 4.459}, "sites": [["Hf", "2a", 0, 0, 0], ["Zr", "2c", 0, 0.5, 0], ["Zr", "4g", 0.0002, 0.249, 0], ["Zr", "4h", 0.249, 0.8757, 0.5], ["In", "4h", 0.2507, 0.6248, 0.5]], "relaxed_in": "r²SCAN", "starting_structure": "a calculated one from the Alexandria database"}, "values": {"mean_charges_e": {"Hf": 0.29, "Zr": 0.52, "In": -1.45}, "mean_basin_volumes_Å3": {"Hf": 21.4, "Zr": 19.9, "In": 28.1}}, "ground_state": {"method": "r²SCAN", "program": "our DFT code", "energy_above_hull_meV_per_atom": 3, "magnetic_order": "none"}, "run_times": {"this_property": ["Our DFT code, r²SCAN single point with Bader charges (16 atoms, 252 k-points): 23 s on 16 vCPUs (AMD EPYC)."]}}